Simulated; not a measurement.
{"formula": "Mg2Pd3Cu", "space_group": "P-3m1", "property": "Bader charges", "method": {"name": "r²SCAN, with Bader's analysis of the density", "program": "our DFT code", "known_error": "In our tests on over 100 crystals, our DFT code's and VASP's mean charges of an element differed by 0.01 e in the median, and by about 0.3 e at most, in perchlorates, where our DFT code's match a calculation with all the electrons."}, "notes": ["Sites are numbered by element in the order of the structure's list, and are given only where an element's atoms differ by 0.05 e or more.", "A Bader charge is not an oxidation state: in a salt it's usually smaller, and in an alloy it also counts how the atoms share the space.", "Our own script averages the atoms' charges, and gives any maximum of the density on a bond between two like atoms of a non-metal or metalloid to those atoms.", "Electrons between the atoms, as in an electride, count as an atom's unless the density has a maximum there."], "structure": {"cell": {"a": 4.359, "c": 5.333}, "sites": [["Mg", "2d", "1/3", "2/3", 0.1768], ["Pd", "1a", 0, 0, 0], ["Pd", "2d", "1/3", "2/3", 0.6664], ["Cu", "1b", 0, 0, 0.5]], "relaxed_in": "r²SCAN", "starting_structure": "a calculated one from the Alexandria database"}, "values": {"mean_charges_e": {"Mg": 1.59, "Pd": -1.07, "Cu": 0.03}, "charges_of_unlike_sites_e": {"Pd1": -1.15, "Pd2": -1.03}, "mean_basin_volumes_Å3": {"Mg": 5.3, "Pd": 21.5, "Cu": 12.8}}, "ground_state": {"method": "r²SCAN", "program": "our DFT code", "energy_above_hull_meV_per_atom": 0, "magnetic_order": "none"}, "run_times": {"this_property": ["Our DFT code, r²SCAN single point with Bader charges (6 atoms, 1,152 k-points): 20 s on 4 vCPUs (AMD EPYC)."]}}